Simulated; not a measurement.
{"formula": "GaAlSb2", "space_group": "I-42d", "property": "point defect", "of": {"defect": "Pm on Ga's site"}, "method": {"name": "r²SCAN+rVV10 supercell at one k-point, searched from several starting structures in PBEsol, corrected for its size, and set against HSE06's band edges, with the 4f electrons of Pm held in the core, as many as Pm³⁺ has", "program": "VASP 6.6.1, with our DFT code for the band edges and the permittivity, and pydefect 0.10.1 for the correction", "known_error": "This sort of defect wasn't checked systematically, but donors' levels deeper than 0.1 eV were 0.4 eV from measured ones on average, and anion vacancies' 0.6 eV; any level at which the 4f shell of Pm gains or loses an electron is missing, and so is any charge that needs one; formation energies were 0.5 eV off for Schottky and Frenkel pairs, nearly all in halides, and a like calculation of neutral oxygen vacancies was 0.8 eV off."}, "notes": ["Charges from +2 to −4 were calculated, in a supercell of 48 atoms whose images lie 11.5 Å apart. There, at one mean-value k-point, away from Γ, VASP relaxed 27 defect structures with PBEsol, and then, with r²SCAN+rVV10, the best at each charge that the defect held. A relaxation stops, often at its first step in the second functional, once it is predicted to gain under 4 meV more in the first or 8 meV in the second, and that gain is counted. One that runs out of steps may have up to 50 meV left. The size correction (after Kumagai and Oba) uses a static permittivity of 13.4 to 13.5 by axis.", "The remaining notes are on the crystal's structure and ground state.", "Without spin–orbit coupling, a narrow gap in r²SCAN+rVV10 of a compound of Sb, Te, Hg or Tl can be too wide as well as too narrow.", "With spin–orbit coupling a gap in r²SCAN+rVV10 is usually too narrow, so it needn't be nearer the real one than the gap without."], "caution": "Some of these results are doubtful; see the notes after them.", "structure": {"cell": {"a": 6.141, "c": 12.228}, "sites": [["Ga", "4a", 0, 0, 0], ["Al", "4b", 0, 0, 0.5], ["Sb", "8d", 0.2476, 0.25, 0.125]], "relaxed_in": "r²SCAN+rVV10", "starting_structure": "a calculated one from the Alexandria database"}, "values": {"host_band_gap_eV": 1.42, "stable_charges": [0], "transition_levels": [], "formation_energy_with_fermi_level_at_valence_band_top_eV": {"+2": 3.12, "0": 2.44, "-1": 3.9, "-3": 7.61}, "formation_energy_with_fermi_level_in_mid_gap_eV": 2.44, "growth_for_these_energies": {"favours_the_defect": "most", "chemical_potentials_from_elements_at_0_K_eV": {"Pm": -2.52, "Ga": -0.04}, "in_equilibrium_with": ["solid AlSb from the Materials Project", "solid PmSb (structure by analogy)"]}}, "ground_state": {"method": "r²SCAN+rVV10", "program": "our DFT code", "energy_above_hull_meV_per_atom": 3, "magnetic_order": "none"}, "notes_on_the_results": {"notes": ["Aligned by the mean electrostatic potential, HSE06's valence-band top lies 0.17 eV below r²SCAN+rVV10's, and its conduction-band bottom 0.16 eV above r²SCAN+rVV10's, whose gap is 1.08 eV with the supercell's settings. These values leave out spin–orbit coupling, which narrows the ground state's gap by 0.21 eV. Unless it is said below, a deep level stays put while those edges move, so its depth changes by that edge's shift.", "The defect is neutral at every Fermi level, with no level in the gap. No positive state was found to be stable in the gap (though the crossing (+2/0) lies only 0.33 eV inside the valence band). No negative state was found to be stable in the gap (though the crossing (0/−1) lies only 0.03 eV inside the conduction band).", "At a charge of 0, it has 4 Sb at 2.93 to 3.58 Å, 1 Ga at 3.34 Å and 2 Al at 3.36 Å, where Ga had 4 Sb at 2.65 Å, and lies 1.5 Å off the site.", "At a charge of −2 it or the atoms near it can rearrange, but the best such structure that was found misses being stable by 0.46 eV where it comes nearest: it has 1 Ga at 2.74 Å, 6 Sb at 3.00 to 3.26 Å and 2 Al at 3.03 Å, where Ga had 4 Sb at 2.65 Å (of which 1 Sb is now 4.81 Å away), and lies 2.5 Å off the site.", "These energies put the crystal 3 meV per atom above its competing phases of other formulas, which is within the functional's error, so it is taken as level with them, which narrows the chemical potentials' range or fixes them.", "At a charge of −4 at least one starting structure didn't settle, or rearranged the whole cell, and is left out. The 4f electrons of Pm are held in the core, so any band edge, level or trapping that they would bring is left out.", "These numbers aren't settled, and are only for information. With the Fermi level at the valence-band top, the formation energy came out at 5.74 eV at a charge of −2.", "With the Fermi level at the valence-band top, the formation energy is 10.00 eV at a charge of −4. By these runs that charge is never stable, and in a larger cell the defect may not keep it.", "At a charge of +2, where it isn't stable, the last carriers may be the band's own, which only so small a cell holds near the defect. An electron that might trap itself beside it wasn't sought. Only the nearest neighbours are listed, so longer bonds may be left out."]}, "run_times": {"this_property": ["Our DFT code, r²SCAN single point, 2 runs (8 atoms): 7 s (36 k-points) and 7 s (200 k-points) on 4 vCPUs (AMD EPYC).", "Our DFT code, r²SCAN single point with band energies, 3 runs (8 atoms): from 7 s (75 k-points, bands at 4 k-points) to 10 s (36 k-points, bands at 49 k-points) on 4 vCPUs (AMD EPYC), summing to 25 s.", "Our DFT code, HSE06 single point with band energies (8 atoms, 75 k-points, bands at 5 k-points): 89 s on 16 vCPUs (AMD EPYC).", "Our DFT code, r²SCAN DFPT Γ-point phonons, permittivity and Born charges with their ground state (8 atoms, 5×5×5 k-mesh, 9×9×9 k-mesh for the density and further k-points of its own for the field's response): 80 s on 16 vCPUs (AMD EPYC).", "pydefect, finite-size charge corrections, 29 runs: 2 to 3 s each on 4 vCPUs, summing to 61 s.", "Its runs, timed or not, include those on the perfect crystal, and any on an element, but not those behind its hull of competing phases."]}}